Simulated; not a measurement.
{"formula": "La7NiRh4", "space_group": "Cm", "property": "relaxed structure and formation energy", "method": {"name": "r²SCAN", "program": "dft", "known_error": "On alloys and other crystals with few anions or none in our tests, it missed measured formation enthalpies by 0.05 eV per atom and volumes by 1.5% on average. Its competing phases and elements may have used any of our builds. Put on one zero, their energies agreed within 0.13 meV per atom in nine of ten, but about one magnetic run in fifty ended in another state."}, "notes": ["A learned potential took the relaxation's first steps, and DFT finished it. No distortion of lower symmetry was looked for, except any that an order of spins or orbitals brings, so the crystal may be unstable against one.", "The hull is built from a list of measured and predicted phases of these elements, in the same method. Most of those were relaxed by a learned potential and then loosely by DFT, which in a few left the potential's cell as it was.", "In our tests the cohesive energies of 22 transition metals missed by 0.4 eV per atom on average, and a compound carries its elements' errors in proportion.", "The states at the Fermi level are averaged over about 0.1 eV.", "A label such as La1 counts that element's sites, in the structure's order.", "The formation energy is relative to double hcp La, ferromagnetic fcc Ni and fcc Rh.", "Our list of phases has no other structure of this formula, so none was compared."], "structure": {"cell": {"a": 13.651, "b": 4.038, "c": 12.417, "beta": 105.07}, "sites": [["La", "2a", 0, 0, 0], ["La", "2a", 0.0882, 0, 0.5715], ["La", "2a", 0.3065, 0, 0.422], ["La", "2a", 0.3886, 0, 0.7294], ["La", "2a", 0.5461, 0, 0.2925], ["La", "2a", 0.6987, 0, 0.8378], ["La", "2a", 0.7806, 0, 0.1442], ["Ni", "2a", 0.9294, 0, 0.3587], ["Rh", "2a", 0.044, 0, 0.784], ["Rh", "2a", 0.1576, 0, 0.2132], ["Rh", "2a", 0.3466, 0, 0.9678], ["Rh", "2a", 0.7364, 0, 0.5895]], "relaxed_in": "r²SCAN", "before_relaxation": {"source": "a calculated one from the Alexandria database", "space_group": "Cm", "cell": {"a": 13.654, "b": 4.064, "c": 12.484, "beta": 105.15}, "sites": [["La", "2a", 0, 0, 0], ["La", "2a", 0.0812, 0, 0.5703], ["La", "2a", 0.3015, 0, 0.4245], ["La", "2a", 0.3844, 0, 0.7308], ["La", "2a", 0.5418, 0, 0.2895], ["La", "2a", 0.6963, 0, 0.8375], ["La", "2a", 0.7792, 0, 0.1444], ["Ni", "2a", 0.9248, 0, 0.3591], ["Rh", "2a", 0.0405, 0, 0.7839], ["Rh", "2a", 0.1555, 0, 0.2136], ["Rh", "2a", 0.3444, 0, 0.972], ["Rh", "2a", 0.7343, 0, 0.591]]}}, "values": {"formation_energy_eV_per_atom": -0.597, "energy_above_hull_meV_per_atom": 31, "cohesive_energy_eV_per_atom": 5.09, "band_gap_eV": 0.0, "states_at_fermi_level_per_eV_per_atom": 0.66, "unenhanced_sommerfeld_coefficient_mJ_per_K2_per_mol_of_atoms": 1.56, "density_g_per_cm3": 7.25, "volume_Å3_per_atom": 27.53, "magnetic_order": "none", "dimensions_of_bonding": 3, "is_polar": true, "nearest_neighbours_Å": {"La–Ni": 2.82, "La–Rh": 2.83}, "neighbours": {"La1": "4 Rh (2 at 2.86, 1 at 2.90 and 1 at 2.95 Å) and 8 La at 3.87 to 4.08 Å", "La2": "3 Rh (2 at 2.83 and 1 at 2.85 Å), 1 Ni at 2.95 Å and 8 La at 3.83 to 4.06 Å", "La3": "3 Rh (1 at 2.85 and 2 at 3.22 Å), 2 Ni at 2.86 Å and 9 La at 3.69 to 4.04 Å", "La4 and La6": "5 Rh at 2.87 to 3.26 Å and 5 La at 3.68 to 3.88 Å", "La5": "2 Ni at 2.82 Å, 2 Rh at 2.85 Å and 12 La at 3.92 to 4.14 Å [1 more Rh at 3.92 Å]", "La7": "4 Rh (2 at 2.89 and 2 at 3.27 Å), 1 Ni at 2.90 Å and 9 La at 3.68 to 4.14 Å", "Ni": "6 La at 2.82 to 2.95 Å [octahedron, angles 86 to 96°]", "Rh1 and Rh2": "6 La at 2.85 to 2.95 Å [octahedron, angles 84 to 96°]", "Rh3 and Rh4": "7 La at 2.83 to 3.27 Å"}, "shortest_distances_of_other_pairs_Å": {"Ni–Rh": 3.99}, "lowest_mixture_of_other_formulas": [{"formula": "La5Rh3", "space_group": "P-1", "share_of_atoms": 0.444, "formation_energy_eV_per_atom": -0.67, "structure_is_from": "Alexandria"}, {"formula": "La4Rh3", "space_group": "I-43d", "share_of_atoms": 0.389, "formation_energy_eV_per_atom": -0.736, "structure_is_from": "the Materials Project"}, {"formula": "LaNi", "space_group": "Cmcm", "share_of_atoms": 0.167, "formation_energy_eV_per_atom": -0.264, "structure_is_from": "the Materials Project"}], "energy_above_that_mixture_meV_per_atom": 31}, "notes_on_the_results": {"notes": ["The relaxed crystal is itself among the listed phases, one from Alexandria.", "No lower state came from starting with parallel or opposed spins."]}, "run_times": {"relaxation_and_ground_state": ["The learned potential PET-OMat, first guess at the structure, which DFT may not use (12 atoms): 11 s on 4 vCPUs (Intel Xeon).", "r²SCAN single point, 2 runs (12 atoms): 32 s (36 k-points, spin-polarised) and 55 s (120 k-points, light settings) on 4 vCPUs (AMD EPYC).", "r²SCAN single point, 13 runs (12 atoms): from 20 s (120 k-points, spin-polarised, light settings) to 54 s (288 k-points) on 16 vCPUs, summing to 5.3 min.", "r²SCAN relaxation (12 atoms, 120 k-points, 5 steps): 29 s on 16 vCPUs (AMD EPYC).", "r²SCAN single point with band energies (12 atoms, 150 k-points, bands at 236 k-points): 55 s on 16 vCPUs (AMD EPYC).", "Together these used 1.9 vCPU-hours."]}}